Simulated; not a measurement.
{"formula": "La3NbO7", "space_group": "Pnma", "property": "lattice thermal conductivity", "of": {"temperature_K": 600}, "method": {"name": "the phonons' Boltzmann equation with three-phonon, four-phonon and isotope scattering, and wave-like tunnelling between branches, on forces from r²SCAN", "program": "The DFT code, phono3py 4.13 and FourPhonon 1.3, with our own scripts for the force constants", "known_error": "In our tests near 300 K, some in PBEsol, crystals that were too anharmonic for this method or had imaginary modes came out at 0.3 to 4 times the measured value."}, "notes": ["An element's sites are numbered in the order in which the structure lists them.", "Wavevectors q are in the reciprocal axes of the conventional cell.", "The remaining notes are on the crystal's structure and ground state.", "In a wide-gap oxide of Ti, V, Nb, Ta, Mo or W, the gap in r²SCAN is typically 0 to 15% below the measured edge of absorption, by our tests."], "caution": "Some of these results are doubtful; see the notes after them.", "values": {"conductivity_W_per_m_K": null}, "structure": {"cell": {"a": 7.763, "b": 11.172, "c": 7.681}, "sites": [["La", "4c", 0.0077, 0.25, 0.2191], ["La", "8d", 0.2491, 0.524, 0.0488], ["Nb", "4c", 0.506, 0.25, 0.752], ["O", "4c", 0.246, 0.25, 0.6804], ["O", "8d", 0.0332, 0.1291, 0.9472], ["O", "8d", 0.0399, 0.6189, 0.4108], ["O", "8d", 0.2534, 0.1187, 0.2745]], "relaxed_in": "r²SCAN", "starting_structure": "a measured one from the Crystallography Open Database"}, "ground_state": {"method": "r²SCAN", "program": "dft", "energy_above_hull_meV_per_atom": 0, "magnetic_order": "none"}, "notes_on_the_results": {"notes": ["The conductivity isn't settled, since at 600 K the calculated widths of its phonons are on average 12.7% of their frequencies, and we trust this perturbation theory only up to 8%. Without four-phonon scattering, whose calculated rates are unsure once they are so high, the mean width would be 8.4%. The fitted force constants give no imaginary phonon.", "The solution itself came to 1.26 W/(m K), as a mean over directions. That and the figures below may be far off, and count as no values. In our tests, crystals that were too anharmonic mostly came out at 0.4 to 0.9 times their measured conductivities, but CuI at 4 times. The force constants were fitted to the forces in 36 randomly displaced supercells, with Born charges found by perturbation theory with r²SCAN.", "By direction, the solution came to 1.47 W/(m K) along a, 1.19 along b and 1.11 along c.", "The heat capacity is 2.59 MJ/(m³ K). In displacements as large as classical thermal motion's, the cubic forces are 21% of the harmonic ones. The strongest bonds set that figure, which says little of a loosely held atom. Over all the modes, most of which carry little heat, the phonons' widths are on average 12.7% of their frequencies, and would be 8.4% without four-phonon scattering. Four-phonon collisions make 32% of the scattering of those that carry the heat.", "Half of the heat is carried by phonons below 82 cm⁻¹, and nine tenths below 482, in a spectrum that reaches 820. Half is carried by free paths of over 1.0 nm, in modes that hold 3.1% of the heat capacity. Half is carried by phonons that are faster than 2.2 km/s, and half by those that live longer than 0.58 ps. These medians follow whichever modes still carry the heat, so more scattering can raise them.", "By frequency, in steps of 100 cm⁻¹ from zero, the shares of the heat are 55, 21, 7, 5, 2, 2, 2 and 5%. By branch, counted from the lowest at each wavevector, the first 6 carry 13, 9, 7, 11, 1 and 2%, and the other 126 together 58%.", "These are the 8 modes with the largest shares of the heat on this mesh of 125 wavevectors, each with its number of equivalent wavevectors, its frequency, speed and lifetime, and their joint share: branch 4 at q = (0, 1/5, 0), ×2, 37 cm⁻¹, 6.1 km/s, 4.8 ps, 5.0%; branch 1 at q = (1/5, 0, 0), ×2, 26 cm⁻¹, 2.8 km/s, 11 ps, 4.1%; branch 4 at q = (1/5, 0, 0), ×2, 49 cm⁻¹, 4.9 km/s, 3.1 ps, 3.5%; branch 1 at q = (0, 1/5, 0), ×2, 18 cm⁻¹, 2.9 km/s, 9.7 ps, 2.4%; branch 2 at q = (0, 1/5, 0), ×2, 22 cm⁻¹, 3.6 km/s, 6.4 ps, 2.3%; branch 3 at q = (0, 0, 1/5), ×2, 26 cm⁻¹, 2.8 km/s, 6.1 ps, 2.3%; branch 1 at q = (1/5, 1/5, 0), ×4, 30 cm⁻¹, 2.5 km/s, 4.0 ps, 1.9%; branch 2 at q = (1/5, 0, 0), ×2, 32 cm⁻¹, 3.6 km/s, 2.8 ps, 1.7%. The modes nearest Γ also stand for the longer waves that the mesh misses, so their shares, and those of the lowest frequencies, depend on the mesh. The four-phonon rates are sampled at random, so the lifetime and share of a mode that is scattered mostly that way can be far off.", "It would be 26% higher without four-phonon scattering, the same with one isotope of each element, and the same by relaxation times, which treat every collision as resisting the flow. Tunnelling between modes gives 65% of it, or 0.82 W/(m K), which is left out of the shares of the heat above. Our own correction for the longest sound waves, which phono3py's mesh samples poorly, gives 4% of the conductivity. In grains of 100 nm, whose walls scatter every phonon, it is 1.23 W/(m K), or 98% as much. Of the heat in those grains, tunnelling aside, half is carried below 92 cm⁻¹ and nine tenths below 496, and the lowest three branches carry 26%. With the bulk crystal's tunnelling, the conductivity within such a grain is 1.43 W/(m K) along a, 1.16 along b and 1.10 along c. Tunnelling isn't calculated again for the mean values without four-phonon scattering, with one isotope of each element and in grains, but is held at 0.82 W/(m K).", "By the fitted force constants, the lowest optical mode at Γ is 28 cm⁻¹, with 63% of its kinetic energy on O (46% on O3) and 36% on La (25% on La2 and 12% on La1); and the lowest mode of the waves that double the cell, at q = (0, 1/2, 1/2), is 33 cm⁻¹, with 66% of its kinetic energy on La (51% on La1 and 15% on La2) and 24% on O (16% on O3). Under 40 cm⁻¹ the fit can be off by tens of cm⁻¹, and can hide a weak instability.", "At 600 K its phonons are strongly damped. Heat then also shifts their frequencies, which is left out, and can change the value by a third or more.", "A separate calculation of its harmonic spectrum, by frozen waves, found no imaginary mode at its own wavevectors."]}, "run_times": {"this_property": ["Drawing of randomly displaced supercells: 3 s on 4 vCPUs (Intel Xeon).", "r²SCAN single point, 40 runs: from 16 s (176 atoms, 1 k-point) to 1.7 min (220 atoms, 4 k-points) on 16 vCPUs, summing to 28 min.", "r²SCAN DFPT permittivity and Born charges with their ground state (44 atoms, 18 k-points, further k-points of its own for the field's response): 80 s on 16 vCPUs (AMD EPYC).", "phono3py and FourPhonon, phonon Boltzmann transport with three-phonon scattering and randomly sampled four-phonon processes, after a fit of force constants to given forces (44 atoms, 125 three-phonon q-points): 10 min on 16 vCPUs (Intel Xeon).", "Together these used 10 vCPU-hours."]}}